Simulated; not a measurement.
{"material": "amorphous Zr₀.₆Al₀.₄O₁.₈ on Si", "family": "amorphous insulators on silicon, germanium and other cubic channels", "design": {"channel": "Si", "host": "Zr", "guest": "Al", "share": 0.4, "nitrogen": 0}, "what": "one periodic stack of amorphous Zr₀.₆Al₀.₄O₁.₈ and Si(001), with two interfaces", "formula": "Al16Zr24O88Si88", "method": "A stack is periodic, with two abrupt interfaces on Si(001), and has no native oxide, interlayer, hydrogen or fixed charge. The insulator has just enough extra anions to take the electrons of the faces' cut bonds. The insulator was melted and quenched between the faces by the learned potential PET-MAD, with every mass set to 25 u, under restraints that keep the channel whole, its back bonds free of anions, the anions apart and the film unpolarised. Then r²SCAN relaxed it for up to about eight steps at one k-point, with the channel's inner planes held, and lined up the two sides by the potentials at their atoms. The insulator's edges are medians over 6 cells of the glass alone, which PET-MAD quenched and r²SCAN relaxed. They are from PBE0 with 1/ε∞ of exact exchange, in one snapshot of PET-MAD's zero-point and 300 K vibrations. The channel's edges are HSE06's at r²SCAN's lattice, with the valence edge raised as spin–orbit coupling raises r²SCAN's. The code is our DFT code, but for the channel's lattice and spin–orbit shift and the glass's ε∞, which are VASP's.", "check_against_measurements": {"summary": "This method failed its check, against internal photoemission from one group on 12 channels and photoemission from seven groups on silicon. Between channels, a change in the insulator's conduction edge over the channel's valence edge was 0.68 eV off (root mean square), where 0.5 was allowed and predicting no change gives 0.70. A change of insulator was 0.69 eV off for electrons, against 0.64, and 0.87 for holes, against 0.92. Without silica, both were about twice as far off as predicting no change. Against internal photoemission, the conduction edges of insulators other than silica lay 0.5 eV too low on silicon, on average, and 0.5 eV too high on germanium. Barriers for holes were 0.7 eV too high on average, and Al₂O₃'s and HfO₂'s on silicon 0.9 to 2.3 eV too high. Nine of the alloy channels weren't compared, SiGe among them. The channel's gap, which the barrier for electrons subtracts, is unchecked, as are the density, the permittivity and the bonds.", "properties": {}}, "caveats": ["The potential feels no long-range field, and it sets where the ions near the interface end up, and so the interface's dipole. Melting eight pairs again in r²SCAN moved their mean barriers by up to 0.7 eV, and the standard errors leave that out.", "A stack has a gap if r²SCAN gives it over 0.3 eV at its one k-point. The others are averaged in, and the mean is unsound if they are the majority.", "By our own rule, a cell is partly crystallised if its cations' strongest Bragg peak is over half a perfect crystal's. Glassy ones have 0.15 to 0.4 of it, and some lie between.", "The hybrid's gaps of these glasses can miss those of real films by about 2 eV either way. Silica's is 9.9 eV against a measured 8.9 (Afanas'ev and Stesmans, 2000)."], "why_null": "On silicon, melts by this potential put the conduction edges of Al₂O₃, AlN and ZrO₂ 0.9 to 1.7 eV below those from internal photoemission, so such melts' barriers are left null where the cations are mostly Al or mostly Zr.", "against_photoemission": "This very pair wasn't compared. In the check's ZrO₂ on Si, the insulator's conduction edge over the channel's valence edge is 0.57 eV below the median of 3 series of measurements (whose values span 1.0 eV), and the barrier for holes is 0.30 eV above the median of 3 series of measurements (whose values span 0.6 eV). This design may miss by another amount.", "this_stack": {"electron_barrier_ev": null, "hole_barrier_ev": null, "r2scan_gap_at_one_k_point_ev": 0.337}, "mean_of_all_stacks": {"electron_barrier_ev": null, "hole_barrier_ev": null, "percent_with_a_gap": 100.0}, "partly_crystallised": false, "strongest_bragg_peak_of_the_cations": 0.191, "mean_atom_of_the_channel_faces": {"bonds_to_insulator_anions": 2.062, "bonds_to_insulator_cations": 0.0, "bonds_along_the_face": 0.0, "share_with_under_four_bonds": 0.0}, "largest_force_left_ev_angstrom": 0.093, "quench_ps": 13.8, "structure_from_learned_potential": {"lattice_angstrom": [[10.88, 0.0, 0.0], [0.0, 10.88, 0.0], [0.0, 0.0, 30.597]], "sites_fractional": [["Si", 0.9727, 0.9943, 0.4445], ["Si", 0.2694, 0.2741, 0.4504], ["Si", 0.9686, 0.4949, 0.4458], ["Si", 0.2728, 0.7789, 0.4489], ["Si", 0.4659, 0.9987, 0.4489], ["Si", 0.7614, 0.2876, 0.4448], ["Si", 0.4855, 0.4737, 0.4479], ["Si", 0.7736, 0.7826, 0.441], ["Si", 0.1269, 0.3873, 0.4054], ["Si", 0.363, 0.1298, 0.4006], ["Si", 0.1255, 0.8822, 0.4033], ["Si", 0.3739, 0.6256, 0.4055], ["Si", 0.6237, 0.3836, 0.3975], ["Si", 0.8674, 0.1361, 0.4011], ["Si", 0.6185, 0.8902, 0.4038], ["Si", 0.8721, 0.6323, 0.3974], ["Si", 0.0052, 0.2544, 0.3582], ["Si", 0.2462, 0.0012, 0.3557], ["Si", 0.0059, 0.7539, 0.3562], ["Si", 0.2505, 0.5048, 0.3576], ["Si", 0.4987, 0.2491, 0.3564], ["Si", 0.7473, 0.0051, 0.3564], ["Si", 0.5023, 0.7505, 0.359], ["Si", 0.7499, 0.5051, 0.3538], ["Si", 0.125, 0.125, 0.3111], ["Si", 0.375, 0.375, 0.3111], ["Si", 0.125, 0.625, 0.3111], ["Si", 0.375, 0.875, 0.3111], ["Si", 0.625, 0.125, 0.3111], ["Si", 0.875, 0.375, 0.3111], ["Si", 0.625, 0.625, 0.3111], ["Si", 0.875, 0.875, 0.3111], ["Si", 0.0, 0.0, 0.2667], ["Si", 0.25, 0.25, 0.2667], ["Si", 0.0, 0.5, 0.2667], ["Si", 0.25, 0.75, 0.2667], ["Si", 0.5, 0.0, 0.2667], ["Si", 0.75, 0.25, 0.2667], ["Si", 0.5, 0.5, 0.2667], ["Si", 0.75, 0.75, 0.2667], ["Si", 0.125, 0.375, 0.2222], ["Si", 0.375, 0.125, 0.2222], ["Si", 0.125, 0.875, 0.2222], ["Si", 0.375, 0.625, 0.2222], ["Si", 0.625, 0.375, 0.2222], ["Si", 0.875, 0.125, 0.2222], ["Si", 0.625, 0.875, 0.2222], ["Si", 0.875, 0.625, 0.2222], ["Si", 0.0, 0.25, 0.1778], ["Si", 0.25, 0.0, 0.1778], ["Si", 0.0, 0.75, 0.1778], ["Si", 0.25, 0.5, 0.1778], ["Si", 0.5, 0.25, 0.1778], ["Si", 0.75, 0.0, 0.1778], ["Si", 0.5, 0.75, 0.1778], ["Si", 0.75, 0.5, 0.1778], ["Si", 0.125, 0.125, 0.1333], ["Si", 0.375, 0.375, 0.1333], ["Si", 0.125, 0.625, 0.1333], ["Si", 0.375, 0.875, 0.1333], ["Si", 0.625, 0.125, 0.1333], ["Si", 0.875, 0.375, 0.1333], ["Si", 0.625, 0.625, 0.1333], ["Si", 0.875, 0.875, 0.1333], ["Si", 0.0004, 0.9984, 0.0893], ["Si", 0.2535, 0.2474, 0.0871], ["Si", 0.0065, 0.4886, 0.0879], ["Si", 0.2622, 0.7415, 0.0889], ["Si", 0.4996, 0.9964, 0.0892], ["Si", 0.7556, 0.2473, 0.0874], ["Si", 0.4986, 0.496, 0.0871], ["Si", 0.7569, 0.7435, 0.0902], ["Si", 0.1369, 0.3723, 0.0405], ["Si", 0.3766, 0.1155, 0.0424], ["Si", 0.1343, 0.8714, 0.0503], ["Si", 0.3756, 0.613, 0.0377], ["Si", 0.623, 0.3671, 0.0439], ["Si", 0.8835, 0.1222, 0.0411], ["Si", 0.6307, 0.8693, 0.0479], ["Si", 0.8746, 0.6112, 0.0457], ["Si", 0.0388, 0.2162, 0.9965], ["Si", 0.2349, 0.9993, 0.9997], ["Si", 0.0201, 0.7326, 0.0109], ["Si", 0.2292, 0.5487, 0.9787], ["Si", 0.5203, 0.2218, 0.999], ["Si", 0.7291, 0.014, 0.0028], ["Si", 0.5419, 0.7202, 0.0018], ["Si", 0.7343, 0.502, 0.9994], ["O", 0.2099, 0.8354, 0.6084], ["O", 0.553, 0.3755, 0.6734], ["O", 0.0168, 0.8188, 0.5415], ["O", 0.2154, 0.7215, 0.4925], ["Al", 0.0803, 0.6838, 0.5189], ["O", 0.7822, 0.4237, 0.9572], ["O", 0.9244, 0.0631, 0.5782], ["O", 0.7423, 0.3695, 0.7173], ["Al", 0.9516, 0.5607, 0.8565], ["O", 0.6789, 0.255, 0.4869], ["O", 0.262, 0.8479, 0.8655], ["O", 0.2958, 0.6781, 0.7875], ["O", 0.6268, 0.117, 0.9859], ["O", 0.0012, 0.3281, 0.5665], ["Zr", 0.6438, 0.8774, 0.83], ["Zr", 0.8024, 0.8574, 0.6721], ["Zr", 0.5017, 0.0612, 0.7568], ["Zr", 0.6595, 0.6194, 0.5316], ["Zr", 0.3049, 0.8775, 0.6697], ["Al", 0.8492, 0.3156, 0.9239], ["Zr", 0.0688, 0.2362, 0.7751], ["O", 0.4999, 0.7351, 0.8593], ["Al", 0.6249, 0.1416, 0.8611], ["O", 0.8779, 0.8822, 0.4562], ["Zr", 0.0453, 0.9125, 0.5921], ["O", 0.8119, 0.5573, 0.5605], ["O", 0.3015, 0.6352, 0.9411], ["O", 0.345, 0.0703, 0.7987], ["O", 0.5529, 0.5734, 0.7275], ["O", 0.9408, 0.385, 0.8809], ["O", 0.9828, 0.6439, 0.8053], ["O", 0.2192, 0.3715, 0.7785], ["O", 0.4921, 0.2295, 0.8623], ["Al", 0.5445, 0.7056, 0.6164], ["O", 0.8314, 0.8889, 0.8153], ["Zr", 0.8312, 0.3215, 0.8265], ["O", 0.9617, 0.7901, 0.6429], ["O", 0.3237, 0.2577, 0.6274], ["O", 0.6713, 0.7055, 0.7999], ["Zr", 0.4868, 0.6706, 0.7784], ["O", 0.4645, 0.2766, 0.9542], ["O", 0.4537, 0.2552, 0.7636], ["Al", 0.0401, 0.6896, 0.6861], ["O", 0.9875, 0.2573, 0.9471], ["O", 0.4814, 0.8699, 0.7878], ["Al", 0.6728, 0.2647, 0.6772], ["O", 0.9672, 0.8256, 0.9744], ["O", 0.6908, 0.9784, 0.6364], ["O", 0.7148, 0.78, 0.8905], ["O", 0.3167, 0.3634, 0.8757], ["O", 0.0477, 0.5504, 0.6499], ["O", 0.553, 0.4734, 0.9002], ["O", 0.4696, 0.9441, 0.7046], ["Zr", 0.845, 0.7315, 0.7686], ["Zr", 0.9002, 0.8295, 0.9158], ["O", 0.91, 0.0381, 0.6642], ["Zr", 0.1503, 0.552, 0.7872], ["O", 0.5745, 0.7469, 0.5638], ["O", 0.5961, 0.9925, 0.8855], ["O", 0.1731, 0.0749, 0.5745], ["Al", 0.085, 0.9213, 0.7467], ["Al", 0.9551, 0.9933, 0.8302], ["O", 0.1389, 0.1079, 0.9832], ["O", 0.5464, 0.5201, 0.493], ["O", 0.6264, 0.0612, 0.8076], ["O", 0.334, 0.5143, 0.6034], ["Al", 0.5276, 0.2381, 0.5048], ["O", 0.5213, 0.5094, 0.8087], ["O", 0.2872, 0.9178, 0.9587], ["O", 0.006, 0.5702, 0.4889], ["Al", 0.6335, 0.884, 0.9256], ["O", 0.4911, 0.0869, 0.4905], ["Zr", 0.2839, 0.8873, 0.8047], ["O", 0.4096, 0.3411, 0.4665], ["Al", 0.4602, 0.344, 0.9036], ["Al", 0.0417, 0.1179, 0.6828], ["O", 0.4079, 0.7412, 0.643], ["Zr", 0.3361, 0.256, 0.8199], ["Zr", 0.6287, 0.5923, 0.864], ["O", 0.9878, 0.8065, 0.7271], ["O", 0.3761, 0.883, 0.4625], ["Zr", 0.9538, 0.4899, 0.5896], ["O", 0.7259, 0.7167, 0.4846], ["O", 0.1132, 0.502, 0.8515], ["O", 0.8358, 0.4609, 0.6463], ["O", 0.6728, 0.727, 0.6541], ["O", 0.9287, 0.1536, 0.8133], ["O", 0.7525, 0.2291, 0.8843], ["O", 0.7487, 0.86, 0.7323], ["Zr", 0.1336, 0.3568, 0.8934], ["O", 0.1742, 0.0468, 0.6598], ["O", 0.1064, 0.6277, 0.9884], ["Zr", 0.4493, 0.3769, 0.6101], ["O", 0.0547, 0.076, 0.7384], ["O", 0.5802, 0.5428, 0.614], ["O", 0.0098, 0.0682, 0.4883], ["O", 0.5952, 0.1367, 0.7006], ["O", 0.2001, 0.2413, 0.4957], ["O", 0.8708, 0.3849, 0.4601], ["Zr", 0.065, 0.1777, 0.5362], ["Zr", 0.3499, 0.7907, 0.9173], ["O", 0.5192, 0.8018, 0.9536], ["O", 0.5018, 0.2973, 0.5564], ["O", 0.1564, 0.2193, 0.8376], ["O", 0.1905, 0.432, 0.9472], ["O", 0.1981, 0.7199, 0.6807], ["O", 0.0293, 0.2758, 0.7], ["O", 0.2405, 0.8954, 0.7368], ["O", 0.0999, 0.6023, 0.5693], ["O", 0.9654, 0.971, 0.8854], ["O", 0.0673, 0.5633, 0.7295], ["Al", 0.5457, 0.022, 0.6601], ["O", 0.0899, 0.9293, 0.8041], ["Zr", 0.6787, 0.5391, 0.6706], ["Zr", 0.941, 0.4426, 0.7022], ["Zr", 0.2217, 0.6436, 0.6183], ["O", 0.8293, 0.6109, 0.7163], ["O", 0.7563, 0.9384, 0.9559], ["O", 0.7429, 0.2252, 0.6302], ["Zr", 0.5757, 0.393, 0.7551], ["Al", 0.2771, 0.1102, 0.618], ["O", 0.4082, 0.0166, 0.6294], ["Al", 0.8147, 0.0901, 0.6192], ["O", 0.9494, 0.6674, 0.8972], ["O", 0.6428, 0.6177, 0.9838], ["O", 0.7919, 0.5141, 0.8419], ["O", 0.6722, 0.3078, 0.8008], ["O", 0.9543, 0.3795, 0.7774]]}, "structure_after_r2scan": {"lattice_angstrom": [[10.88, 0.0, 0.0], [0.0, 10.88, 0.0], [0.0, 0.0, 30.597]], "sites_fractional": [["Si", 0.9739, 0.9924, 0.4429], ["Si", 0.271, 0.2737, 0.4479], ["Si", 0.9696, 0.4924, 0.4447], ["Si", 0.2745, 0.7775, 0.4472], ["Si", 0.4659, 0.9979, 0.4472], ["Si", 0.7619, 0.2862, 0.4433], ["Si", 0.4864, 0.4736, 0.4455], ["Si", 0.7739, 0.7824, 0.44], ["Si", 0.128, 0.3876, 0.4046], ["Si", 0.3632, 0.1284, 0.3994], ["Si", 0.1263, 0.881, 0.4029], ["Si", 0.3745, 0.6254, 0.4043], ["Si", 0.6248, 0.3828, 0.3964], ["Si", 0.8681, 0.1348, 0.4007], ["Si", 0.6188, 0.8898, 0.4036], ["Si", 0.8721, 0.6313, 0.3974], ["Si", 0.005, 0.254, 0.3578], ["Si", 0.246, 0.0001, 0.3549], ["Si", 0.0056, 0.7533, 0.3559], ["Si", 0.251, 0.5046, 0.3567], ["Si", 0.4986, 0.2488, 0.3556], ["Si", 0.7477, 0.0042, 0.3561], ["Si", 0.5032, 0.7509, 0.3582], ["Si", 0.7506, 0.5051, 0.3533], ["Si", 0.125, 0.125, 0.3111], ["Si", 0.375, 0.375, 0.3111], ["Si", 0.125, 0.625, 0.3111], ["Si", 0.375, 0.875, 0.3111], ["Si", 0.625, 0.125, 0.3111], ["Si", 0.875, 0.375, 0.3111], ["Si", 0.625, 0.625, 0.3111], ["Si", 0.875, 0.875, 0.3111], ["Si", 0.0, 0.0, 0.2667], ["Si", 0.25, 0.25, 0.2667], ["Si", 0.0, 0.5, 0.2667], ["Si", 0.25, 0.75, 0.2667], ["Si", 0.5, 0.0, 0.2667], ["Si", 0.75, 0.25, 0.2667], ["Si", 0.5, 0.5, 0.2667], ["Si", 0.75, 0.75, 0.2667], ["Si", 0.125, 0.375, 0.2222], ["Si", 0.375, 0.125, 0.2222], ["Si", 0.125, 0.875, 0.2222], ["Si", 0.375, 0.625, 0.2222], ["Si", 0.625, 0.375, 0.2222], ["Si", 0.875, 0.125, 0.2222], ["Si", 0.625, 0.875, 0.2222], ["Si", 0.875, 0.625, 0.2222], ["Si", 0.0, 0.25, 0.1778], ["Si", 0.25, 0.0, 0.1778], ["Si", 0.0, 0.75, 0.1778], ["Si", 0.25, 0.5, 0.1778], ["Si", 0.5, 0.25, 0.1778], ["Si", 0.75, 0.0, 0.1778], ["Si", 0.5, 0.75, 0.1778], ["Si", 0.75, 0.5, 0.1778], ["Si", 0.125, 0.125, 0.1333], ["Si", 0.375, 0.375, 0.1333], ["Si", 0.125, 0.625, 0.1333], ["Si", 0.375, 0.875, 0.1333], ["Si", 0.625, 0.125, 0.1333], ["Si", 0.875, 0.375, 0.1333], ["Si", 0.625, 0.625, 0.1333], ["Si", 0.875, 0.875, 0.1333], ["Si", 0.9977, 1.0, 0.09], ["Si", 0.2514, 0.2506, 0.0869], ["Si", 0.0044, 0.491, 0.0875], ["Si", 0.2616, 0.7426, 0.0891], ["Si", 0.4991, 0.9966, 0.0893], ["Si", 0.7541, 0.2475, 0.0873], ["Si", 0.4991, 0.497, 0.087], ["Si", 0.7551, 0.7441, 0.0898], ["Si", 0.1349, 0.3773, 0.0387], ["Si", 0.3763, 0.1181, 0.0432], ["Si", 0.1286, 0.8706, 0.0519], ["Si", 0.3758, 0.616, 0.0377], ["Si", 0.6225, 0.367, 0.0431], ["Si", 0.8797, 0.1211, 0.0405], ["Si", 0.6285, 0.8693, 0.0472], ["Si", 0.8711, 0.6125, 0.0447], ["Si", 0.0336, 0.2194, 0.9975], ["Si", 0.227, 0.0052, 0.0044], ["Si", 0.0186, 0.7318, 0.0105], ["Si", 0.2236, 0.5365, 0.9841], ["Si", 0.5209, 0.2194, 0.9987], ["Si", 0.727, 0.0109, 0.002], ["Si", 0.5407, 0.7196, 0.0015], ["Si", 0.7325, 0.5021, 0.998], ["O", 0.215, 0.8275, 0.6066], ["O", 0.5594, 0.3692, 0.6719], ["O", 0.0208, 0.8149, 0.5386], ["O", 0.2194, 0.7163, 0.4907], ["Al", 0.0848, 0.6789, 0.5169], ["O", 0.7813, 0.4265, 0.9549], ["O", 0.9295, 0.0539, 0.5792], ["O", 0.7522, 0.3685, 0.7142], ["Al", 0.9567, 0.5525, 0.8541], ["O", 0.6791, 0.2554, 0.4858], ["O", 0.2849, 0.8431, 0.8664], ["O", 0.3032, 0.6711, 0.7857], ["O", 0.6259, 0.1141, 0.9838], ["O", 0.0032, 0.3229, 0.5648], ["Zr", 0.6505, 0.8669, 0.8275], ["Zr", 0.804, 0.8525, 0.6703], ["Zr", 0.5099, 0.0547, 0.7554], ["Zr", 0.6585, 0.6179, 0.5297], ["Zr", 0.3078, 0.87, 0.669], ["Al", 0.8496, 0.3148, 0.9229], ["Zr", 0.077, 0.2289, 0.7744], ["O", 0.5144, 0.7159, 0.8463], ["Al", 0.6298, 0.1331, 0.8598], ["O", 0.8789, 0.8811, 0.4552], ["Zr", 0.0518, 0.9069, 0.589], ["O", 0.8102, 0.5549, 0.5595], ["O", 0.2966, 0.6283, 0.9446], ["O", 0.3544, 0.0623, 0.7983], ["O", 0.5692, 0.5662, 0.7258], ["O", 0.9431, 0.381, 0.8797], ["O", 0.989, 0.6347, 0.8025], ["O", 0.2266, 0.3644, 0.7771], ["O", 0.4985, 0.223, 0.8612], ["Al", 0.543, 0.6996, 0.6154], ["O", 0.8409, 0.8807, 0.8135], ["Zr", 0.8378, 0.3108, 0.8248], ["O", 0.9632, 0.7893, 0.6411], ["O", 0.3278, 0.2496, 0.6267], ["O", 0.6867, 0.6969, 0.7951], ["Zr", 0.495, 0.6629, 0.7774], ["O", 0.4652, 0.2739, 0.9537], ["O", 0.4589, 0.2469, 0.7624], ["Al", 0.0315, 0.6835, 0.6858], ["O", 0.9862, 0.2569, 0.9468], ["O", 0.4903, 0.8652, 0.7847], ["Al", 0.6806, 0.2604, 0.675], ["O", 0.9749, 0.823, 0.9713], ["O", 0.6921, 0.9726, 0.6344], ["O", 0.7102, 0.7714, 0.8889], ["O", 0.3191, 0.352, 0.8755], ["O", 0.0497, 0.5442, 0.6477], ["O", 0.5566, 0.4663, 0.897], ["O", 0.475, 0.9403, 0.7028], ["Zr", 0.8549, 0.7296, 0.7666], ["Zr", 0.8983, 0.8239, 0.9149], ["O", 0.906, 0.0364, 0.6654], ["Zr", 0.1579, 0.5443, 0.7857], ["O", 0.5696, 0.7413, 0.5628], ["O", 0.6014, 0.9833, 0.8829], ["O", 0.1776, 0.069, 0.5723], ["Al", 0.0971, 0.9174, 0.7462], ["Al", 0.9639, 0.985, 0.8294], ["O", 0.1355, 0.1125, 0.9847], ["O", 0.5467, 0.5194, 0.4911], ["O", 0.6351, 0.053, 0.8062], ["O", 0.3324, 0.5072, 0.6038], ["Al", 0.5273, 0.238, 0.5024], ["O", 0.5294, 0.4966, 0.8052], ["O", 0.2746, 0.9228, 0.9625], ["O", 0.0064, 0.5646, 0.4888], ["Al", 0.6312, 0.877, 0.9244], ["O", 0.491, 0.0865, 0.489], ["Zr", 0.2959, 0.8792, 0.805], ["O", 0.4106, 0.341, 0.4642], ["Al", 0.4638, 0.3373, 0.9026], ["Al", 0.0432, 0.1103, 0.6811], ["O", 0.4086, 0.7317, 0.6441], ["Zr", 0.342, 0.2482, 0.819], ["Zr", 0.6384, 0.5814, 0.8612], ["O", 0.9971, 0.8065, 0.727], ["O", 0.376, 0.8826, 0.4613], ["Zr", 0.9545, 0.4855, 0.5862], ["O", 0.7277, 0.7181, 0.4846], ["O", 0.1168, 0.4938, 0.8496], ["O", 0.8399, 0.4536, 0.6434], ["O", 0.6734, 0.7219, 0.6518], ["O", 0.9372, 0.1434, 0.8118], ["O", 0.7566, 0.2235, 0.8825], ["O", 0.7529, 0.8562, 0.7305], ["Zr", 0.1355, 0.3499, 0.8938], ["O", 0.1741, 0.038, 0.6574], ["O", 0.1035, 0.6259, 0.9885], ["Zr", 0.4506, 0.3718, 0.609], ["O", 0.0666, 0.0717, 0.7367], ["O", 0.5798, 0.5372, 0.6135], ["O", 0.0114, 0.0644, 0.4876], ["O", 0.6024, 0.1325, 0.6989], ["O", 0.2043, 0.24, 0.4942], ["O", 0.8726, 0.3818, 0.4588], ["Zr", 0.0714, 0.1747, 0.5336], ["Zr", 0.3323, 0.7902, 0.9257], ["O", 0.5121, 0.7992, 0.9518], ["O", 0.5004, 0.2973, 0.5543], ["O", 0.163, 0.2106, 0.8353], ["O", 0.1879, 0.4305, 0.9455], ["O", 0.1911, 0.7185, 0.6793], ["O", 0.0328, 0.2692, 0.6957], ["O", 0.2516, 0.8907, 0.7364], ["O", 0.1011, 0.6, 0.568], ["O", 0.9674, 0.9639, 0.8847], ["O", 0.0775, 0.5497, 0.7277], ["Al", 0.5486, 0.0185, 0.6584], ["O", 0.1011, 0.9227, 0.8039], ["Zr", 0.6855, 0.5356, 0.6679], ["Zr", 0.9503, 0.4338, 0.6988], ["Zr", 0.2192, 0.637, 0.6185], ["O", 0.8564, 0.6225, 0.7077], ["O", 0.7537, 0.9303, 0.9554], ["O", 0.742, 0.2187, 0.6267], ["Zr", 0.5823, 0.3846, 0.7525], ["Al", 0.2794, 0.1027, 0.6162], ["O", 0.4097, 0.0096, 0.6282], ["Al", 0.8165, 0.0837, 0.6182], ["O", 0.945, 0.6634, 0.8935], ["O", 0.6408, 0.6183, 0.9818], ["O", 0.7982, 0.503, 0.8376], ["O", 0.6831, 0.2963, 0.7962], ["O", 0.9605, 0.3685, 0.7756]]}, "definitions": "The barrier for holes is the channel's valence edge less the insulator's, and that for electrons is the insulator's conduction edge less the channel's. By our own rule, the glass's valence edge passes over one filled level for every 20 anions, which in oxides usually puts it 0.2 to 0.7 eV under the highest, and with nitrogen can put it further. Its conduction edge passes over up to as many empty levels that are spread over fewer than ten atoms.", "run_times": ["r²SCAN and HSE06 on the channel's crystal in our DFT code (8 atoms): 26 s on 16 vCPUs (Intel Xeon).", "melt, quench and vibrations of the glass with PET-MAD, 6 runs (112 atoms): 2,454 to 3,212 s each on 4 vCPUs (AMD EPYC).", "r²SCAN relaxation of the glass in our DFT code, 6 runs (112 atoms): 98 to 473 s each on 16 vCPUs (AMD EPYC, Intel Xeon).", "levels of the glass in our DFT code, once with HSE06 and twice with dielectric-dependent PBE0, 6 runs (112 atoms): 279 to 484 s each on 16 vCPUs (AMD EPYC, Intel Xeon).", "melt and quench of the insulator on the channel with PET-MAD, 10 runs (216 atoms): 499 to 1,306 s each on 16 vCPUs (AMD EPYC, Intel Xeon).", "r²SCAN relaxation of the stack in our DFT code, 10 runs (216 atoms): 125 to 631 s each on 16 vCPUs (Intel Xeon)."]}